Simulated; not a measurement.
{"formula": "MgAl2Te4", "space_group": "I-4", "property": "surface energy and band edges", "of": {"face": "(1 0 1)", "terminations": ["Te, with Al at 0.72 Å beneath it as cut", "Mg, with Te at 0.73 Å beneath it as cut"]}, "method": {"name": "r²SCAN+rVV10 on a slab", "program": "dft"}, "notes": ["The cut breaks 4.9 Mg–Te (2.80 Å) and 2.4 Al–Te (2.63 Å) bonds per nm², for the two new faces together.", "The slab's two sides differ, so its energy and stress are their means, and any pair of numbers is in the order of the terminations.", "The slab is bare and stoichiometric. A learned potential (PET-OMat) chose its cut.", "The values leave out spin–orbit coupling.", "The remaining notes are on the crystal's structure and ground state.", "The gap in r²SCAN+rVV10 is typically 20 to 30% too narrow, by our tests.", "With spin–orbit coupling a gap in r²SCAN+rVV10 is usually too narrow, so it needn't be nearer the real one than the gap without."], "caution": "Some of these results are doubtful; see the notes after them.", "values": {"mean_surface_energy_J_per_m2": null, "ionisation_energy_eV": null, "electron_affinity_eV": null}, "structure": {"cell": {"a": 6.194, "c": 11.756}, "sites": [["Mg", "2a", 0, 0, 0], ["Al", "2b", 0, 0, 0.5], ["Al", "2c", 0, 0.5, 0.25], ["Te", "8g", 0.23, 0.2462, 0.6359]], "relaxed_in": "r²SCAN+rVV10", "starting_structure": "a calculated one, made by putting other elements into a structure from the Materials Project or the Crystallography Open Database and relaxing it with the learned potential PET-OMat", "slab": {"atoms": 28, "thickness_A": 21.9, "surface_cell": {"a": 6.19, "b": 7.33, "gamma": 115.0}}}, "ground_state": {"method": "r²SCAN+rVV10", "program": "dft", "energy_above_hull_meV_per_atom": 0, "magnetic_order": "none"}, "notes_on_the_results": {"notes": ["As cut, the slab has an electric field inside, from a polar cut or from charge that passes between its sides, and it wasn't relaxed. Another termination of this face needn't have one. Such a field tilts a slab's levels, and makes its energy depend on its thickness. So its figures are unreliable, and none is given as a value.", "The remaining notes are on the crystal's structure and ground state.", "Learned potentials relaxed some other structures of this formula and put them higher, and DFT didn't calculate them, so one may still be lower."], "on_the_method": {"known_error": "None applies, since it gives no value."}}, "run_times": {"this_property": ["The learned potential PET-OMat, first guess at the structure, which DFT may not use (7 atoms): 6 s on 4 vCPUs (AMD EPYC).", "The learned potential PET-OMat, screening and relaxations of candidate slabs, 5 runs (at most 128 atoms): from 59 s (1 face) to 4.3 min (13 faces) on 16 vCPUs (AMD EPYC), summing to 9.7 min.", "r²SCAN+rVV10 single point, 19 runs: from 26 s (28 atoms, 8 k-points, cell with vacuum) to 4.0 min (42 atoms, 49 k-points, cell with vacuum) on 16 vCPUs (Intel Xeon), summing to 29 min.", "r²SCAN+rVV10 single point, 6 runs: from 14 s (7 atoms, 54 k-points) to 42 s (28 atoms, 4 k-points, cell with vacuum) on 4 vCPUs (Intel Xeon), summing to 2.4 min.", "r²SCAN+rVV10 relaxation in a fixed cell, 5 runs (cell with vacuum): from 42 s (28 atoms, 6 k-points, 5 steps) to 4.3 min (56 atoms, 25 k-points, 6 steps) on 16 vCPUs (Intel Xeon), summing to 8.8 min.", "r²SCAN+rVV10 single point with band energies, 2 runs (cell with vacuum): 61 s (42 atoms, 8 k-points, bands at 14 k-points) and 5.4 min (56 atoms, 49 k-points, bands at 20 k-points) on 16 vCPUs (Intel Xeon).", "r²SCAN+rVV10 single point with band energies, 2 runs (7 atoms, bands at 1 k-point): 6 s (32 k-points) and 11 s (4×4×4 k-mesh) on 4 vCPUs (Intel Xeon).", "HSE06 single point with band energies (7 atoms, 4×4×4 k-mesh, bands at 3 k-points): 46 s on 16 vCPUs (Intel Xeon).", "HSE06 single point, 2 runs (cell with vacuum): 90 s (28 atoms, 4 k-points) and 7.0 min (42 atoms, 9 k-points) on 16 vCPUs (Intel Xeon).", "Together these used 17 vCPU-hours.", "These runs were for 6 cuts of its faces together."]}}